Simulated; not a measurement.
{"material": "monolayer ZrSe₂ on Ti(11-20)", "family": "contacts to monolayer semiconductors", "design": {"channel": "ZrSe2", "contact": "Ti", "face": "(11-20)"}, "system": "monolayer ZrSe₂ on Ti(11-20)", "channel": "ZrSe₂", "contact": "Ti", "contact_structure": "hcp", "contact_face": "(11-20)", "method": "One unstrained sheet on a slab of the contact, relaxed in r²SCAN+rVV10 by our DFT code, with 0.1 eV of Gaussian smearing, from a structure that the learned potential PET-MAD had chosen and relaxed. The free sheet's HSE06 band edges, with spin–orbit shifts from r²SCAN in VASP, are placed by the electrostatic potential at the sheet's innermost atoms. The values are the cells' weighted mean.", "check_against_measurements": {"summary": "Against published spectra of 18 monolayers on clean conductors (such as those of Bruix et al.), hole barriers were 0.20 eV off (root mean square, and 0.64 at worst), and the change from one channel to another 0.13 eV off, while three monolayer transistors' electron barriers (Xing et al. and Liu et al.) were 0.16 to 0.63 eV under the calculated ones. The change from one contact to another is much less sure: in those spectra it was 0.23 eV off, no better than predicting no change (0.20), and in devices, mostly of thicker flakes that were calculated as one sheet, it was 0.34 eV off against 0.42, a gain that rests on one laboratory's series, with only 5 of 14 large calculated changes measured at half their size or more. One more measured contact gave no result, as its relaxation didn't settle. A later comparison, with one spectrum each of MoSSe, WSSe, PtTe₂, phosphorene, arsenene and PbI₂ (such as that of Sakano et al.), was worse: their hole barriers were 0.38 eV off (0.73 for phosphorene), and a change of channel 0.41 eV, against 0.73 for predicting none. Beyond those, only the dichalcogenides of Mo and W, PtSe₂, InSe and GaSe were compared. The other properties, the metallic compounds and most of the other contacts weren't.", "properties": {"electron barrier": {"bar": "missed, with an error of 0.23 eV in a change of contact in spectra, against 0.20 for predicting no change, though it met the bar in devices and, over all the spectra, for a change of channel", "least_change_taken_as_resolved": "0.45 eV"}, "hole barrier": {"bar": "missed, with an error of 0.23 eV in a change of contact in spectra, against 0.20 for predicting no change, though it met the bar in devices and, over all the spectra, for a change of channel", "least_change_taken_as_resolved": "0.45 eV"}}, "failed": {"a barrier's change between two contacts, against spectra": "an error in a change of 0.23 eV, against a bar of 0.40 and 0.20 for predicting no change, though it beat that against devices"}}, "limits": "This is an ideal, clean and static contact to an undoped sheet, unlike a metal that is evaporated straight onto one. The free sheet's edges are moved rigidly, which leaves out the contact's screening of the gap and the mixing of their states. Barriers read from transistors can be far lower. Only pure Fe, Co and Ni have spin, and no charge density wave is looked for. The sheet can shift one thin slab's work function by up to about 0.3 eV.", "caution": "Some of these results are doubtful; see the notes after them.", "definitions": "The electron barrier is the sheet's conduction edge less the Fermi level, and the hole barrier the Fermi level less its valence edge. The spacing is between the two facing planes of atoms. The work of separation parts the two without letting either relax.", "free_sheet": {"structure": "1T", "lattice_A": [3.792, 3.792], "ionisation_energy_eV": 6.015, "electron_affinity_eV": 4.972}, "values": {"electron_barrier_eV": 0.658, "hole_barrier_eV": 0.385, "work_function_of_slab_underside_eV": 3.275, "vacuum_level_change_on_adding_sheet_eV": 1.862, "rigid_work_of_separation_J_per_m2": 3.279, "spacing_between_outer_planes_A": 1.435}, "cells": [{"contact_thickness": "6 planes", "contact_strains": [0.0129, -0.039], "area_A2": 137.0, "weight": 0.5, "values": {"electron_barrier_eV": 0.657, "hole_barrier_eV": 0.386, "work_function_of_slab_underside_eV": 3.271, "vacuum_level_change_on_adding_sheet_eV": 1.865, "rigid_work_of_separation_J_per_m2": 3.272, "spacing_between_outer_planes_A": 1.434}, "largest_force_eV_per_A": 0.029, "structure_from_learned_potential": {"cell_A": [[-1.896, 9.853, 0.0], [-13.273, -3.284, 0.0], [0.0, 0.0, 26.445]], "symbols": ["Zr", "Se", "Se", "Zr", "Se", "Se", "Zr", "Se", "Se", "Zr", "Se", "Se", "Zr", "Se", "Se", "Zr", "Se", "Se", "Zr", "Se", "Se", "Zr", "Se", "Se", "Zr", "Se", "Se", "Zr", "Se", "Se", "Zr", "Se", "Se", "Ti", "Ti", "Ti", "Ti", "Ti", "Ti", "Ti", "Ti", "Ti", "Ti", "Ti", "Ti", "Ti", "Ti", "Ti", "Ti", "Ti", "Ti", "Ti", "Ti", "Ti", "Ti", "Ti", "Ti", "Ti", "Ti", "Ti", "Ti", "Ti", "Ti", "Ti", "Ti", "Ti", "Ti", "Ti", "Ti", "Ti", "Ti", "Ti", "Ti", "Ti", "Ti", "Ti", "Ti", "Ti", "Ti", "Ti", "Ti", "Ti", "Ti", "Ti", "Ti", "Ti", "Ti", "Ti", "Ti", "Ti", "Ti", "Ti", "Ti", "Ti", "Ti", "Ti", "Ti", "Ti", "Ti", "Ti", "Ti", "Ti", "Ti", "Ti", "Ti"], "positions_A": [[-26.194, 6.313, 17.631], [-26.254, 8.627, 19.014], [-24.605, 7.362, 15.708], [-28.087, 9.855, 17.388], [-28.031, 11.894, 19.089], [-26.026, 11.041, 15.934], [-22.494, 6.537, 17.363], [-22.454, 8.627, 19.046], [-20.314, 7.68, 15.573], [-24.349, 9.562, 17.473], [-24.474, 11.822, 19.05], [-22.559, 10.8, 15.724], [-26.348, 13.182, 17.446], [-26.104, 15.242, 19.082], [-24.189, 14.147, 15.822], [-18.826, 6.571, 17.65], [-18.844, 8.734, 19.203], [-16.745, 7.698, 16.329], [-20.708, 9.647, 17.421], [-20.514, 11.883, 18.943], [-18.464, 11.116, 15.558], [-22.623, 12.972, 17.716], [-22.574, 15.231, 19.102], [-20.652, 14.117, 16.198], [-14.746, 6.4, 17.624], [-14.646, 8.479, 19.445], [-13.262, 7.579, 15.645], [-16.569, 9.587, 18.213], [-16.675, 12.048, 19.173], [-15.045, 10.64, 16.324], [-18.51, 13.168, 17.644], [-18.699, 15.269, 19.153], [-16.811, 14.225, 15.668], [-0.933, 5.373, 14.494], [-0.348, 0.092, 14.37], [-5.361, 3.891, 14.206], [-3.971, -0.836, 14.177], [-10.123, 2.832, 14.26], [-9.177, -1.552, 14.684], [-2.81, 2.183, 14.409], [-3.854, 6.93, 14.419], [-7.409, 1.791, 14.624], [-7.175, 6.48, 14.485], [-11.667, 0.332, 14.344], [-12.75, 5.211, 14.505], [-1.495, 7.468, 12.834], [-0.537, 2.582, 12.797], [-5.703, 6.172, 12.514], [-5.0, 1.328, 12.807], [-10.288, 5.495, 12.997], [-9.265, 0.371, 12.837], [-3.152, 4.935, 12.832], [-2.327, 0.338, 12.536], [-7.807, 4.044, 12.914], [-6.753, -1.107, 13.12], [-12.23, 3.022, 12.69], [-11.266, -2.055, 12.873], [0.0, 0.0, 11.36], [-0.948, 4.926, 11.36], [-4.424, -1.095, 11.36], [-5.372, 3.832, 11.36], [-8.849, -2.19, 11.36], [-9.797, 2.737, 11.36], [-3.792, 7.663, 11.36], [-2.844, 2.737, 11.36], [-8.217, 6.568, 11.36], [-7.269, 1.642, 11.36], [-12.641, 5.474, 11.36], [-11.693, 0.547, 11.36], [-0.474, 2.463, 9.841], [-1.422, 7.39, 9.841], [-4.898, 1.368, 9.841], [-5.846, 6.295, 9.841], [-9.323, 0.274, 9.841], [-10.271, 5.2, 9.841], [-2.37, 0.274, 9.841], [-3.318, 5.2, 9.841], [-6.795, -0.821, 9.841], [-7.743, 4.105, 9.841], [-11.219, -1.916, 9.841], [-12.167, 3.011, 9.841], [-0.948, 4.926, 8.368], [0.0, 0.0, 8.368], [-5.372, 3.832, 8.368], [-4.424, -1.095, 8.368], [-9.797, 2.737, 8.368], [-8.849, -2.19, 8.368], [-2.844, 2.737, 8.368], [-3.792, 7.663, 8.368], [-7.269, 1.642, 8.368], [-8.217, 6.568, 8.368], [-11.693, 0.547, 8.368], [-12.641, 5.474, 8.368], [-1.422, 7.39, 7.0], [-0.474, 2.463, 7.0], [-5.846, 6.295, 7.0], [-4.898, 1.368, 7.0], [-10.271, 5.2, 7.0], [-9.323, 0.274, 7.0], [-3.318, 5.2, 7.0], [-2.37, 0.274, 7.0], [-7.743, 4.105, 7.0], [-6.795, -0.821, 7.0], [-12.167, 3.011, 7.0], [-11.219, -1.916, 7.0]]}, "structure_after_dft": {"cell_A": [[-1.896, 9.853, 0.0], [-13.273, -3.284, 0.0], [0.0, 0.0, 26.445]], "symbols": ["Zr", "Se", "Se", "Zr", "Se", "Se", "Zr", "Se", "Se", "Zr", "Se", "Se", "Zr", "Se", "Se", "Zr", "Se", "Se", "Zr", "Se", "Se", "Zr", "Se", "Se", "Zr", "Se", "Se", "Zr", "Se", "Se", "Zr", "Se", "Se", "Ti", "Ti", "Ti", "Ti", "Ti", "Ti", "Ti", "Ti", "Ti", "Ti", "Ti", "Ti", "Ti", "Ti", "Ti", "Ti", "Ti", "Ti", "Ti", "Ti", "Ti", "Ti", "Ti", "Ti", "Ti", "Ti", "Ti", "Ti", "Ti", "Ti", "Ti", "Ti", "Ti", "Ti", "Ti", "Ti", "Ti", "Ti", "Ti", "Ti", "Ti", "Ti", "Ti", "Ti", "Ti", "Ti", "Ti", "Ti", "Ti", "Ti", "Ti", "Ti", "Ti", "Ti", "Ti", "Ti", "Ti", "Ti", "Ti", "Ti", "Ti", "Ti", "Ti", "Ti", "Ti", "Ti", "Ti", "Ti", "Ti", "Ti", "Ti", "Ti"], "positions_A": [[-26.074, 6.418, 17.584], [-26.219, 8.7, 18.938], [-24.604, 7.436, 15.594], [-28.147, 9.966, 17.272], [-27.974, 11.948, 19.049], [-26.001, 11.108, 15.859], [-22.576, 6.592, 17.268], [-22.356, 8.712, 18.915], [-20.358, 7.654, 15.495], [-24.312, 9.528, 17.376], [-24.459, 11.83, 18.95], [-22.562, 10.815, 15.625], [-26.363, 13.261, 17.338], [-26.072, 15.252, 19.072], [-24.149, 14.196, 15.793], [-18.844, 6.701, 17.552], [-18.827, 8.812, 19.164], [-16.718, 7.832, 16.366], [-20.589, 9.776, 17.277], [-20.473, 11.956, 18.88], [-18.457, 11.1, 15.618], [-22.605, 13.085, 17.77], [-22.563, 15.352, 19.066], [-20.64, 14.188, 16.208], [-14.67, 6.414, 17.554], [-14.549, 8.515, 19.417], [-13.247, 7.631, 15.593], [-16.509, 9.65, 18.301], [-16.589, 12.122, 19.169], [-15.032, 10.656, 16.351], [-18.397, 13.172, 17.605], [-18.677, 15.326, 19.027], [-16.858, 14.32, 15.62], [-0.939, 5.482, 14.607], [-0.333, 0.237, 14.387], [-5.324, 3.978, 14.154], [-3.98, -0.877, 14.114], [-10.102, 2.893, 14.18], [-9.151, -1.469, 14.681], [-2.852, 2.167, 14.378], [-3.912, 6.878, 14.429], [-7.408, 1.842, 14.527], [-7.098, 6.499, 14.502], [-11.687, 0.343, 14.322], [-12.788, 5.264, 14.461], [-1.564, 7.539, 12.858], [-0.52, 2.578, 12.746], [-5.669, 6.213, 12.531], [-4.991, 1.342, 12.77], [-10.258, 5.483, 12.914], [-9.228, 0.411, 12.84], [-3.029, 4.901, 12.888], [-2.314, 0.265, 12.569], [-7.804, 4.05, 12.88], [-6.761, -1.146, 13.056], [-12.298, 2.97, 12.7], [-11.279, -2.065, 12.849], [0.0, 0.0, 11.325], [-0.948, 4.926, 11.325], [-4.424, -1.095, 11.325], [-5.372, 3.832, 11.325], [-8.849, -2.19, 11.325], [-9.797, 2.737, 11.325], [-3.792, 7.663, 11.325], [-2.844, 2.737, 11.325], [-8.217, 6.568, 11.325], [-7.269, 1.642, 11.325], [-12.641, 5.474, 11.325], [-11.693, 0.547, 11.325], [-0.474, 2.463, 9.868], [-1.422, 7.39, 9.868], [-4.898, 1.368, 9.868], [-5.846, 6.295, 9.868], [-9.323, 0.274, 9.868], [-10.271, 5.2, 9.868], [-2.37, 0.274, 9.868], [-3.318, 5.2, 9.868], [-6.795, -0.821, 9.868], [-7.743, 4.105, 9.868], [-11.219, -1.916, 9.868], [-12.167, 3.011, 9.868], [-0.948, 4.926, 8.413], [0.0, 0.0, 8.413], [-5.372, 3.832, 8.413], [-4.424, -1.095, 8.413], [-9.797, 2.737, 8.413], [-8.849, -2.19, 8.413], [-2.844, 2.737, 8.413], [-3.792, 7.663, 8.413], [-7.269, 1.642, 8.413], [-8.217, 6.568, 8.413], [-11.693, 0.547, 8.413], [-12.641, 5.474, 8.413], [-1.422, 7.39, 7.049], [-0.474, 2.463, 7.049], [-5.846, 6.295, 7.049], [-4.898, 1.368, 7.049], [-10.271, 5.2, 7.049], [-9.323, 0.274, 7.049], [-3.318, 5.2, 7.049], [-2.37, 0.274, 7.049], [-7.743, 4.105, 7.049], [-6.795, -0.821, 7.049], [-12.167, 3.011, 7.049], [-11.219, -1.916, 7.049]]}}, {"contact_thickness": "7 planes", "contact_strains": [0.0129, -0.039], "area_A2": 137.0, "weight": 0.5, "values": {"electron_barrier_eV": 0.659, "hole_barrier_eV": 0.384, "work_function_of_slab_underside_eV": 3.279, "vacuum_level_change_on_adding_sheet_eV": 1.859, "rigid_work_of_separation_J_per_m2": 3.286, "spacing_between_outer_planes_A": 1.436}, "largest_force_eV_per_A": 0.033, "structure_from_learned_potential": {"cell_A": [[-1.896, 9.853, 0.0], [-13.273, -3.284, 0.0], [0.0, 0.0, 27.939]], "symbols": ["Zr", "Se", "Se", "Zr", "Se", "Se", "Zr", "Se", "Se", "Zr", "Se", "Se", "Zr", "Se", "Se", "Zr", "Se", "Se", "Zr", "Se", "Se", "Zr", "Se", "Se", "Zr", "Se", "Se", "Zr", "Se", "Se", "Zr", "Se", "Se", "Ti", "Ti", "Ti", "Ti", "Ti", "Ti", "Ti", "Ti", "Ti", "Ti", "Ti", "Ti", "Ti", "Ti", "Ti", "Ti", "Ti", "Ti", "Ti", "Ti", "Ti", "Ti", "Ti", "Ti", "Ti", "Ti", "Ti", "Ti", "Ti", "Ti", "Ti", "Ti", "Ti", "Ti", "Ti", "Ti", "Ti", "Ti", "Ti", "Ti", "Ti", "Ti", "Ti", "Ti", "Ti", "Ti", "Ti", "Ti", "Ti", "Ti", "Ti", "Ti", "Ti", "Ti", "Ti", "Ti", "Ti", "Ti", "Ti", "Ti", "Ti", "Ti", "Ti", "Ti", "Ti", "Ti", "Ti", "Ti", "Ti", "Ti", "Ti", "Ti", "Ti", "Ti", "Ti", "Ti", "Ti", "Ti", "Ti", "Ti", "Ti", "Ti", "Ti", "Ti"], "positions_A": [[-10.904, 6.929, 18.91], [-10.71, 9.156, 20.449], [-8.683, 8.382, 17.056], [-12.811, 10.224, 19.193], [-12.782, 12.487, 20.582], [-10.85, 11.387, 17.686], [-6.759, 6.826, 19.741], [-6.861, 9.311, 20.634], [-5.272, 7.879, 17.818], [-8.713, 10.425, 19.129], [-8.898, 12.535, 20.628], [-7.017, 11.494, 17.154], [-10.945, 13.7, 19.137], [-10.95, 15.852, 20.706], [-8.852, 14.819, 17.834], [-3.116, 6.876, 19.108], [-3.168, 9.186, 20.473], [-1.529, 7.902, 17.174], [-4.985, 10.39, 18.819], [-4.947, 12.418, 20.543], [-2.931, 11.607, 17.372], [-6.837, 13.51, 19.107], [-6.708, 15.58, 20.939], [-5.364, 14.701, 17.132], [0.578, 7.088, 18.838], [0.613, 9.176, 20.514], [2.752, 8.241, 17.061], [-1.266, 10.119, 18.925], [-1.406, 12.372, 20.516], [0.521, 11.354, 17.198], [-3.268, 13.727, 18.914], [-3.03, 15.787, 20.552], [-1.109, 14.699, 17.3], [-1.275, 5.546, 16.154], [-0.324, 0.084, 15.72], [-5.731, 3.93, 15.872], [-4.439, -0.653, 16.004], [-9.344, 3.008, 15.673], [-8.833, -2.126, 15.683], [-2.963, 2.49, 15.994], [-3.772, 7.443, 15.848], [-7.324, 0.918, 15.904], [-8.183, 6.018, 15.904], [-10.647, 0.468, 15.964], [-12.781, 5.626, 16.098], [-1.37, 7.482, 14.316], [-0.492, 2.751, 14.47], [-5.91, 6.428, 14.286], [-4.974, 1.465, 14.321], [-10.372, 5.167, 14.289], [-9.172, 0.161, 14.004], [-3.377, 5.055, 14.357], [-2.456, 0.26, 14.187], [-7.695, 4.166, 14.034], [-6.625, -1.09, 14.314], [-12.124, 2.727, 14.584], [-11.276, -1.969, 14.376], [0.0, 0.0, 12.834], [-0.948, 4.926, 12.834], [-4.424, -1.095, 12.834], [-5.372, 3.832, 12.834], [-8.849, -2.19, 12.834], [-9.797, 2.737, 12.834], [-3.792, 7.663, 12.834], [-2.844, 2.737, 12.834], [-8.217, 6.568, 12.834], [-7.269, 1.642, 12.834], [-12.641, 5.474, 12.834], [-11.693, 0.547, 12.834], [-0.474, 2.463, 11.354], [-1.422, 7.39, 11.354], [-4.898, 1.368, 11.354], [-5.846, 6.295, 11.354], [-9.323, 0.274, 11.354], [-10.271, 5.2, 11.354], [-2.37, 0.274, 11.354], [-3.318, 5.2, 11.354], [-6.795, -0.821, 11.354], [-7.743, 4.105, 11.354], [-11.219, -1.916, 11.354], [-12.167, 3.011, 11.354], [-0.948, 4.926, 9.835], [0.0, 0.0, 9.835], [-5.372, 3.832, 9.835], [-4.424, -1.095, 9.835], [-9.797, 2.737, 9.835], [-8.849, -2.19, 9.835], [-2.844, 2.737, 9.835], [-3.792, 7.663, 9.835], [-7.269, 1.642, 9.835], [-8.217, 6.568, 9.835], [-11.693, 0.547, 9.835], [-12.641, 5.474, 9.835], [-1.422, 7.39, 8.365], [-0.474, 2.463, 8.365], [-5.846, 6.295, 8.365], [-4.898, 1.368, 8.365], [-10.271, 5.2, 8.365], [-9.323, 0.274, 8.365], [-3.318, 5.2, 8.365], [-2.37, 0.274, 8.365], [-7.743, 4.105, 8.365], [-6.795, -0.821, 8.365], [-12.167, 3.011, 8.365], [-11.219, -1.916, 8.365], [0.0, 0.0, 7.0], [-0.948, 4.926, 7.0], [-4.424, -1.095, 7.0], [-5.372, 3.832, 7.0], [-8.849, -2.19, 7.0], [-9.797, 2.737, 7.0], [-3.792, 7.663, 7.0], [-2.844, 2.737, 7.0], [-8.217, 6.568, 7.0], [-7.269, 1.642, 7.0], [-12.641, 5.474, 7.0], [-11.693, 0.547, 7.0]]}, "structure_after_dft": {"cell_A": [[-1.896, 9.853, 0.0], [-13.273, -3.284, 0.0], [0.0, 0.0, 27.939]], "symbols": ["Zr", "Se", "Se", "Zr", "Se", "Se", "Zr", "Se", "Se", "Zr", "Se", "Se", "Zr", "Se", "Se", "Zr", "Se", "Se", "Zr", "Se", "Se", "Zr", "Se", "Se", "Zr", "Se", "Se", "Zr", "Se", "Se", "Zr", "Se", "Se", "Ti", "Ti", "Ti", "Ti", "Ti", "Ti", "Ti", "Ti", "Ti", "Ti", "Ti", "Ti", "Ti", "Ti", "Ti", "Ti", "Ti", "Ti", "Ti", "Ti", "Ti", "Ti", "Ti", "Ti", "Ti", "Ti", "Ti", "Ti", "Ti", "Ti", "Ti", "Ti", "Ti", "Ti", "Ti", "Ti", "Ti", "Ti", "Ti", "Ti", "Ti", "Ti", "Ti", "Ti", "Ti", "Ti", "Ti", "Ti", "Ti", "Ti", "Ti", "Ti", "Ti", "Ti", "Ti", "Ti", "Ti", "Ti", "Ti", "Ti", "Ti", "Ti", "Ti", "Ti", "Ti", "Ti", "Ti", "Ti", "Ti", "Ti", "Ti", "Ti", "Ti", "Ti", "Ti", "Ti", "Ti", "Ti", "Ti", "Ti", "Ti", "Ti", "Ti", "Ti"], "positions_A": [[-10.804, 7.017, 18.774], [-10.682, 9.207, 20.369], [-8.669, 8.359, 17.108], [-12.813, 10.339, 19.264], [-12.771, 12.609, 20.554], [-10.852, 11.444, 17.694], [-6.715, 6.91, 19.792], [-6.804, 9.38, 20.667], [-5.237, 7.92, 17.843], [-8.61, 10.435, 19.102], [-8.886, 12.587, 20.52], [-7.068, 11.579, 17.119], [-10.946, 13.809, 19.04], [-10.93, 15.92, 20.654], [-8.82, 14.946, 17.858], [-3.008, 6.955, 19.073], [-3.153, 9.238, 20.433], [-1.54, 7.98, 17.082], [-5.087, 10.511, 18.78], [-4.908, 12.493, 20.551], [-2.938, 11.637, 17.364], [-6.77, 13.53, 19.049], [-6.652, 15.63, 20.911], [-5.344, 14.74, 17.088], [0.489, 7.133, 18.754], [0.705, 9.248, 20.414], [2.709, 8.193, 16.98], [-1.247, 10.07, 18.872], [-1.391, 12.371, 20.449], [0.511, 11.366, 17.123], [-3.297, 13.802, 18.835], [-3.005, 15.795, 20.562], [-1.09, 14.728, 17.288], [-1.252, 5.644, 16.169], [-0.323, 0.151, 15.663], [-5.701, 4.068, 15.889], [-4.417, -0.544, 16.096], [-9.351, 2.951, 15.598], [-8.808, -2.05, 15.642], [-2.991, 2.512, 15.964], [-3.788, 7.437, 15.818], [-7.391, 0.853, 15.919], [-8.227, 5.996, 15.87], [-10.586, 0.478, 15.981], [-12.786, 5.674, 16.025], [-1.331, 7.53, 14.33], [-0.463, 2.749, 14.398], [-5.895, 6.407, 14.237], [-5.044, 1.525, 14.36], [-10.365, 5.173, 14.261], [-9.145, 0.185, 14.014], [-3.383, 5.031, 14.346], [-2.512, 0.23, 14.185], [-7.68, 4.098, 14.057], [-6.504, -1.126, 14.383], [-12.132, 2.69, 14.542], [-11.288, -1.98, 14.377], [0.0, 0.0, 12.807], [-0.948, 4.926, 12.807], [-4.424, -1.095, 12.807], [-5.372, 3.832, 12.807], [-8.849, -2.19, 12.807], [-9.797, 2.737, 12.807], [-3.792, 7.663, 12.807], [-2.844, 2.737, 12.807], [-8.217, 6.568, 12.807], [-7.269, 1.642, 12.807], [-12.641, 5.474, 12.807], [-11.693, 0.547, 12.807], [-0.474, 2.463, 11.342], [-1.422, 7.39, 11.342], [-4.898, 1.368, 11.342], [-5.846, 6.295, 11.342], [-9.323, 0.274, 11.342], [-10.271, 5.2, 11.342], [-2.37, 0.274, 11.342], [-3.318, 5.2, 11.342], [-6.795, -0.821, 11.342], [-7.743, 4.105, 11.342], [-11.219, -1.916, 11.342], [-12.167, 3.011, 11.342], [-0.948, 4.926, 9.88], [0.0, 0.0, 9.88], [-5.372, 3.832, 9.88], [-4.424, -1.095, 9.88], [-9.797, 2.737, 9.88], [-8.849, -2.19, 9.88], [-2.844, 2.737, 9.88], [-3.792, 7.663, 9.88], [-7.269, 1.642, 9.88], [-8.217, 6.568, 9.88], [-11.693, 0.547, 9.88], [-12.641, 5.474, 9.88], [-1.422, 7.39, 8.421], [-0.474, 2.463, 8.421], [-5.846, 6.295, 8.421], [-4.898, 1.368, 8.421], [-10.271, 5.2, 8.421], [-9.323, 0.274, 8.421], [-3.318, 5.2, 8.421], [-2.37, 0.274, 8.421], [-7.743, 4.105, 8.421], [-6.795, -0.821, 8.421], [-12.167, 3.011, 8.421], [-11.219, -1.916, 8.421], [0.0, 0.0, 7.052], [-0.948, 4.926, 7.052], [-4.424, -1.095, 7.052], [-5.372, 3.832, 7.052], [-8.849, -2.19, 7.052], [-9.797, 2.737, 7.052], [-3.792, 7.663, 7.052], [-2.844, 2.737, 7.052], [-8.217, 6.568, 7.052], [-7.269, 1.642, 7.052], [-12.641, 5.474, 7.052], [-11.693, 0.547, 7.052]]}}], "notes_on_the_results": {"notes": ["in the first cell, the contact's top atoms have rearranged, by up to 1.02 Å over the learned potential's relaxation and DFT's, while the slab's underside was held flat, so the barriers and the step in the vacuum level include any change that this makes in the contact", "in the first cell, the atoms of the sheet's lowest plane differ in height by 0.9 Å, so the barriers are means over unlike places", "in the second cell, the contact's top atoms have rearranged, by up to 1.02 Å over the learned potential's relaxation and DFT's, while the slab's underside was held flat, so the barriers and the step in the vacuum level include any change that this makes in the contact", "in the second cell, the atoms of the sheet's lowest plane differ in height by 0.9 Å, so the barriers are means over unlike places", "a bond in the sheet has changed by over 10%, so the barriers only say where the free sheet's edges would lie"]}, "run_times": ["starting structure from the learned potential PET-MAD, 2 runs (105 to 117 atoms): 120 to 162 s each on 16 vCPUs (AMD EPYC).", "r²SCAN+rVV10 relaxation in our DFT code, 2 runs (105 to 117 atoms): 651 to 1,229 s each on 60 vCPUs (AMD EPYC).", "r²SCAN+rVV10 single point in our DFT code, 2 runs (105 to 117 atoms): 136 to 195 s each on 60 vCPUs (AMD EPYC).", "r²SCAN+rVV10 single points on the whole and its two parts in our DFT code, 2 runs (105 to 117 atoms): 176 to 216 s each on 60 vCPUs (AMD EPYC)."]}